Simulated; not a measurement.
{"formula": "LiTiSi2O6", "space_group": "C2/c", "property": "infrared spectrum", "method": {"name": "r²SCAN+U (U = 1.4 eV on Ti), from the harmonic vibrations at Γ and the Born charges, with those charges from Berry phases, and with the electronic permittivity in HSE06", "program": "dft", "known_error": "In our tests of r²SCAN on 200 measured infrared and Raman lines of 41 crystals, half of the frequencies were within 1.6% and nine in ten within 7%, soft ones worst, but no intensity was compared with a measurement; none of those tests was on a magnet."}, "notes": ["In our tests HSE06's electronic permittivity was 5% below the measured one in MnO, and 7 to 25% below PBEsol+U's in four oxides.", "By symmetry, the optical modes are 14Ag + 16Bg, seen in Raman spectra alone; and 13Au + 14Bu, seen in infrared spectra alone.", "Only a few kinds of bond are examined in naming a mode's motion, so it may also stretch others.", "The lines are at their harmonic, transverse frequencies. Stability away from Γ wasn't calculated. Intensities are areas, averaged over directions and for a mole of the formula as it's written. A relative one has the largest as 100, and is null where symmetry forbids the line. Brackets give the direction of the field that is absorbed. Only the main shares of the kinetic energy are given.", "The remaining notes are on the crystal's structure and ground state.", "The measured crystal that matches it was made under high pressure, and may be only metastable at normal pressure.", "r²SCAN+U can choose the wrong magnetic order, or give one to a crystal that really has none.", "A U can give moments to a compound with one d electron that really has none, as it does the metal SrVO₃, and VO₂, whose ions really pair."], "caution": "Some of these results are doubtful; see the notes after them.", "structure": {"cell": {"a": 9.617, "b": 8.88, "c": 5.335, "beta": 109.93}, "sites": [["Li", "4e", 0, 0.2503, 0.25], ["Ti", "4e", 0, 0.5987, 0.25], ["Si", "8f", 0.1992, 0.088, 0.7266], ["O", "8f", 0.1193, 0.4159, 0.1586], ["O", "8f", 0.1255, 0.2513, 0.6559], ["O", "8f", 0.1433, -0.0079, 0.4498]], "relaxed_in": "r²SCAN+U (U = 1.4 eV on Ti)", "starting_structure": "a calculated one from the Materials Project"}, "values": {"infrared_active_lines": 27, "strongest_line_cm-1": 867, "its_intensity_km_per_mol": 1424, "total_intensity_km_per_mol": 8827, "highest_polar_longitudinal_frequency_cm-1": 1184, "lines": [{"frequency_cm-1": 48, "symmetry": "Bu (⊥ b)", "relative_intensity": 3, "raman_active": false, "kinetic_energy": "O 95%"}, {"frequency_cm-1": 90, "symmetry": "Ag", "relative_intensity": null, "raman_active": true, "kinetic_energy": "O 87%"}, {"frequency_cm-1": 134, "symmetry": "Bg", "relative_intensity": null, "raman_active": true, "kinetic_energy": "O 58%, Si 34%"}, {"frequency_cm-1": 149, "symmetry": "Bu (⊥ b)", "relative_intensity": 14, "raman_active": false, "kinetic_energy": "Ti 42%, O 33%"}, {"frequency_cm-1": 164, "symmetry": "Bg", "relative_intensity": null, "raman_active": true, "kinetic_energy": "O 56%, Ti 36%"}, {"frequency_cm-1": 182, "symmetry": "Ag", "relative_intensity": null, "raman_active": true, "kinetic_energy": "O 48%, Si 37%"}, {"frequency_cm-1": 186, "symmetry": "Au (∥ b)", "relative_intensity": 6, "raman_active": false, "kinetic_energy": "O 70%"}, {"frequency_cm-1": 207, "symmetry": "Ag", "relative_intensity": null, "raman_active": true, "kinetic_energy": "O 47%, Si 34%, Ti 19%"}, {"frequency_cm-1": 226, "symmetry": "Bg", "relative_intensity": null, "raman_active": true, "kinetic_energy": "O 55%, Ti 22%, Li 21%"}, {"frequency_cm-1": 249, "symmetry": "Bg", "relative_intensity": null, "raman_active": true, "kinetic_energy": "Li 51%, Ti 24%, O 19%"}, {"frequency_cm-1": 250, "symmetry": "Ag", "relative_intensity": null, "raman_active": true, "kinetic_energy": "O 50%, Ti 27%"}, {"frequency_cm-1": 252, "symmetry": "Bu (⊥ b)", "relative_intensity": 10, "raman_active": false, "kinetic_energy": "O 75%"}, {"frequency_cm-1": 270, "symmetry": "Bu (⊥ b)", "relative_intensity": 4, "raman_active": false, "kinetic_energy": "O 42%, Li 26%, Ti 24%"}, {"frequency_cm-1": 279, "symmetry": "Au (∥ b)", "relative_intensity": 12, "raman_active": false, "kinetic_energy": "O 66%, Li 17%"}, {"frequency_cm-1": 285, "symmetry": "Bg", "relative_intensity": null, "raman_active": true, "kinetic_energy": "O 53%, Ti 22%, Li 18%"}, {"frequency_cm-1": 289, "symmetry": "Au (∥ b)", "relative_intensity": 5, "raman_active": false, "kinetic_energy": "O 45%, Li 35%, Si 16%"}, {"frequency_cm-1": 296, "symmetry": "Bg", "relative_intensity": null, "raman_active": true, "kinetic_energy": "O 62%, Ti 23%"}, {"frequency_cm-1": 304, "symmetry": "Ag", "relative_intensity": null, "raman_active": true, "kinetic_energy": "O 48%, Li 35%"}, {"frequency_cm-1": 305, "symmetry": "Bu (⊥ b)", "relative_intensity": 27, "raman_active": false, "kinetic_energy": "Li 61%, O 31%"}, {"frequency_cm-1": 317, "symmetry": "Bg", "relative_intensity": null, "raman_active": true, "kinetic_energy": "O 58%, Ti 26%"}, {"frequency_cm-1": 328, "symmetry": "Ag", "relative_intensity": null, "raman_active": true, "kinetic_energy": "O 51%, Li 45%"}, {"frequency_cm-1": 334, "symmetry": "Au (∥ b)", "relative_intensity": 0, "raman_active": false, "kinetic_energy": "O 62%, Ti 16%, Li 15%"}, {"frequency_cm-1": 347, "symmetry": "Bg", "relative_intensity": null, "raman_active": true, "kinetic_energy": "O 36%, Li 35%, Si 21%"}, {"frequency_cm-1": 352, "symmetry": "Bu (⊥ b)", "relative_intensity": 5, "raman_active": false, "kinetic_energy": "Li 35%, O 34%, Ti 21%"}, {"frequency_cm-1": 373, "symmetry": "Bg", "relative_intensity": null, "raman_active": true, "kinetic_energy": "O 66%, Li 31%"}, {"frequency_cm-1": 384, "symmetry": "Bu (⊥ b)", "relative_intensity": 7, "raman_active": false, "kinetic_energy": "O 45%, Li 35%"}, {"frequency_cm-1": 386, "symmetry": "Au (∥ b)", "relative_intensity": 19, "raman_active": false, "kinetic_energy": "O 69%, Si 20%"}, {"frequency_cm-1": 392, "symmetry": "Ag", "relative_intensity": null, "raman_active": true, "kinetic_energy": "O 77%"}, {"frequency_cm-1": 397, "symmetry": "Au (∥ b)", "relative_intensity": 3, "raman_active": false, "kinetic_energy": "O 73%, Li 17%"}, {"frequency_cm-1": 400, "symmetry": "Ag", "relative_intensity": null, "raman_active": true, "kinetic_energy": "O 88%"}, {"frequency_cm-1": 408, "symmetry": "Bu (⊥ b)", "relative_intensity": 14, "raman_active": false, "kinetic_energy": "O 83%"}, {"frequency_cm-1": 461, "symmetry": "Bu (⊥ b)", "relative_intensity": 78, "raman_active": false, "kinetic_energy": "O 72%, Si 17%"}, {"frequency_cm-1": 468, "symmetry": "Au (∥ b)", "relative_intensity": 32, "raman_active": false, "kinetic_energy": "O 68%, Si 24%"}, {"frequency_cm-1": 476, "symmetry": "Bg", "relative_intensity": null, "raman_active": true, "kinetic_energy": "O 40%, Si 23%, Ti 19%"}, {"frequency_cm-1": 497, "symmetry": "Ag", "relative_intensity": null, "raman_active": true, "kinetic_energy": "O 81%, Si 19%"}, {"frequency_cm-1": 505, "symmetry": "Bg", "relative_intensity": null, "raman_active": true, "kinetic_energy": "O 91%"}, {"frequency_cm-1": 506, "symmetry": "Au (∥ b)", "relative_intensity": 0, "raman_active": false, "kinetic_energy": "O 60%, Si 29%"}, {"frequency_cm-1": 513, "symmetry": "Bu (⊥ b)", "relative_intensity": 9, "raman_active": false, "kinetic_energy": "O 45%, Si 31%"}, {"frequency_cm-1": 544, "symmetry": "Au (∥ b)", "relative_intensity": 7, "raman_active": false, "kinetic_energy": "O 95%"}, {"frequency_cm-1": 567, "symmetry": "Ag", "relative_intensity": null, "raman_active": true, "kinetic_energy": "O 53%, Si 34%"}, {"frequency_cm-1": 572, "symmetry": "Bg", "relative_intensity": null, "raman_active": true, "kinetic_energy": "O 63%, Si 25%"}, {"frequency_cm-1": 630, "symmetry": "Bu (⊥ b)", "relative_intensity": 15, "raman_active": false, "kinetic_energy": "O 51%, Si 44%"}, {"frequency_cm-1": 672, "symmetry": "Ag", "relative_intensity": null, "raman_active": true, "kinetic_energy": "O 64%, Si 34%"}, {"frequency_cm-1": 778, "symmetry": "Au (∥ b)", "relative_intensity": 0, "raman_active": false, "kinetic_energy": "Si 87%", "motion": "stretches Si–O"}, {"frequency_cm-1": 781, "symmetry": "Bg", "relative_intensity": null, "raman_active": true, "kinetic_energy": "Si 84%, O 16%", "motion": "stretches Si–O"}, {"frequency_cm-1": 834, "symmetry": "Bg", "relative_intensity": null, "raman_active": true, "kinetic_energy": "O 78%, Si 21%", "motion": "stretches Si–O"}, {"frequency_cm-1": 856, "symmetry": "Au (∥ b)", "relative_intensity": 7, "raman_active": false, "kinetic_energy": "O 77%, Si 22%", "motion": "stretches Si–O"}, {"frequency_cm-1": 867, "symmetry": "Bu (⊥ b)", "relative_intensity": 100, "raman_active": false, "kinetic_energy": "O 64%, Si 36%", "motion": "stretches Si–O"}, {"frequency_cm-1": 928, "symmetry": "Ag", "relative_intensity": null, "raman_active": true, "kinetic_energy": "O 58%, Si 41%", "motion": "stretches Si–O"}, {"frequency_cm-1": 955, "symmetry": "Bg", "relative_intensity": null, "raman_active": true, "kinetic_energy": "O 59%, Si 40%", "motion": "stretches Si–O"}, {"frequency_cm-1": 978, "symmetry": "Bu (⊥ b)", "relative_intensity": 33, "raman_active": false, "kinetic_energy": "O 62%, Si 37%", "motion": "stretches Si–O"}, {"frequency_cm-1": 1003, "symmetry": "Au (∥ b)", "relative_intensity": 89, "raman_active": false, "kinetic_energy": "O 67%, Si 33%", "motion": "stretches Si–O"}, {"frequency_cm-1": 1023, "symmetry": "Ag", "relative_intensity": null, "raman_active": true, "kinetic_energy": "O 73%, Si 27%", "motion": "stretches Si–O"}, {"frequency_cm-1": 1033, "symmetry": "Bu (⊥ b)", "relative_intensity": 89, "raman_active": false, "kinetic_energy": "O 76%, Si 24%", "motion": "stretches Si–O"}, {"frequency_cm-1": 1041, "symmetry": "Ag", "relative_intensity": null, "raman_active": true, "kinetic_energy": "O 75%, Si 24%", "motion": "stretches Si–O"}, {"frequency_cm-1": 1089, "symmetry": "Au (∥ b)", "relative_intensity": 31, "raman_active": false, "kinetic_energy": "O 88%", "motion": "stretches Si–O"}, {"frequency_cm-1": 1093, "symmetry": "Bg", "relative_intensity": null, "raman_active": true, "kinetic_energy": "O 89%", "motion": "stretches Si–O"}]}, "ground_state": {"method": "r²SCAN+U", "program": "dft", "energy_above_hull_meV_per_atom": 0, "magnetic_order": "ferromagnetic", "kind_of_order_is_decided_in_this_method": false}, "notes_on_the_results": {"notes": ["The second strongest line, at 1003 cm⁻¹, is 89% as strong as the strongest, so a small error could make them change places.", "The Born charges, as means over directions and each element's atoms, are 1.10 for Li, 3.62 for Ti, 3.51 for Si and −1.95 for O. A line's dipole needn't follow from the mean Born charges, since their principal values run from −3.49 to −1.16 for O.", "The remaining notes are on the crystal's structure and ground state.", "The magnetic order is undecided, since the lowest states are too close to rank with confidence."]}, "run_times": {"this_property": ["r²SCAN+U finite-difference Γ-point phonons with their ground state (20 atoms, 75 k-points, spin-polarised): 37 min on 16 vCPUs (Intel Xeon).", "r²SCAN+U single point with Berry-phase polarisation, 31 runs (20 atoms, 150 k-points, spin-polarised): 23 to 78 s each on 16 vCPUs, summing to 24 min.", "HSE06 single point (20 atoms, 24 k-points, spin-polarised): 3.1 min on 16 vCPUs (Intel Xeon).", "HSE06 DFPT permittivity and Born charges with their ground state (20 atoms, 24 k-points, further k-points of its own for the field's response, spin-polarised): 6.2 min on 32 vCPUs (Intel Xeon).", "Together these used 20 vCPU-hours."]}}